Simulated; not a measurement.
{"formula": "BaSrMn2O5", "space_group": "P4/mmm", "property": "effective masses", "method": {"name": "r²SCAN+U without spin–orbit coupling or phonons, as the bare bands' conductivity masses, averaged over each edge's carriers at 300 K", "program": "The DFT code and BoltzTraP2 26.3.1"}, "notes": ["A carrier's mass is the harmonic mean over directions.", "The distance to the next band is the least at one k-point, among the states within 0.1 eV of the edge.", "The moments are held in their order, which a real crystal may have lost at 300 K. Another order, even of nearly the same energy, can halve or double a heavy mass.", "Values are capped at 50 mₑ. A heavier mass is only rough, and the interpolation's noise can make it far too light.", "These masses can depend strongly on the U, and with the same U two codes differed by a quarter in one of our tests. Real carriers in such a crystal may hop as small polarons, which are left out.", "The remaining notes are on the crystal's structure and ground state.", "In our tests on oxides, the gap in r²SCAN with a U missed measured ones by 0.5 eV on average, and was about as often too wide as too narrow.", "r²SCAN+U can choose the wrong magnetic order, or give one to a crystal that really has none."], "caution": "Some of these results are doubtful; see the notes after them.", "values": {"electron_mass_mₑ": 1.1, "electron_masses_by_direction_mₑ": {"in the ab plane": 0.73, "along c": "over 50"}, "electron_density_of_states_mass_mₑ": 2.5, "effective_density_of_conduction_states_at_300_K_per_cm3": 9.7e+19, "distance_to_the_next_conduction_band_of_its_spin_eV": 0.01, "hole_mass_mₑ": 3.2, "hole_masses_by_direction_mₑ": {"in the ab plane": 4.0, "along c": 2.3}, "hole_density_of_states_mass_mₑ": 5.5, "effective_density_of_valence_states_at_300_K_per_cm3": 3.3e+20, "distance_to_the_next_valence_band_of_its_spin_eV": 0.0}, "structure": {"cell": {"a": 3.866, "c": 7.925}, "sites": [["Ba", "1a", 0, 0, 0], ["Sr", "1b", 0, 0, 0.5], ["Mn", "2h", 0.5, 0.5, 0.2542], ["O", "1c", 0.5, 0.5, 0], ["O", "4i", 0, 0.5, 0.2871]], "relaxed_in": "r²SCAN+U (U = 1.7 eV on Mn)", "starting_structure": "a calculated one from the Alexandria database"}, "ground_state": {"method": "r²SCAN+U", "program": "dft", "energy_above_hull_meV_per_atom": 29, "magnetic_order": "antiferromagnetic"}, "notes_on_the_results": {"notes": ["Electrons: 0.73 mₑ in the ab plane and 77 along c, with a harmonic mean of 1.09. Their density-of-states mass, with all bands and valleys, is 2.46 mₑ. At the edge's own wavevector, the next band of its spin lies 0.05 eV higher. Among the states within 0.1 eV of the edge, that vertical distance falls to about 0.01 eV.", "Two bands of one spin meet at the valence top, to within 5 meV.", "The gap of these bands, 1.52 eV, is well under HSE06's, 2.86, but HSE06 can overstate the gaps of such compounds, so either may be the nearer.", "The magnetic cell is twice as large as the crystal's primitive cell. That folds the bands, so the next band can be the same one, brought from another wavevector."], "on_the_method": {"known_error": "We have no test on magnets or on bands as narrow as its holes', whose masses depend strongly on the functional and the U, and whose real carriers often hop as small polarons."}}, "run_times": {"this_property": ["r²SCAN+U single point with band energies, 5 runs (18 atoms, 192 k-points, spin-polarised): from 18 s (bands at 32 k-points) to 49 s (bands at 320 k-points) on 16 vCPUs (AMD EPYC), summing to 2.8 min.", "BoltzTraP2, band interpolation and Boltzmann transport (18 atoms, 18 bands, 352 irreducible k-points): 8 s on 4 vCPUs (AMD EPYC).", "Together these used 46 vCPU-minutes."]}}